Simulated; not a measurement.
{"material": "amorphous Si₆₄B₁₈H₁₃C₅ at 2.414 g/cm³", "nominal_atomic_percent": {"B": 18.0, "C": 5.0, "H": 13.0, "Si": 64.0}, "how_its_cells_were_made": "Learned potentials (NEPs) cooled 6 melts of about 110 atoms (starting temperature 2300 to 2500 K) at 5 to 89 K/ps, at the stated density. Of several coolings of each, the amorphous one of lowest energy was annealed by the learned potential PET-MAD. The amorphous ones were 6 from NEP89. VASP, in r²SCAN+rVV10 without spin, then relaxed each glass's atoms at 0 K. Springs hindered gas molecules from forming while it was hot. The density is an input. So fast a quench leaves far more dangling bonds than a real film has, and the composition may really crystallise or unmix.", "remarks": ["Some of these results are doubtful; see the notes after them."], "cell": "Number 1 of 6. One cell's values scatter about the glass's.", "atoms_in_the_cell": {"B": 20, "C": 6, "H": 14, "Si": 71}, "structure": {"method": "A learned potential's quench, last relaxed in r²SCAN+rVV10 by our DFT code.", "cubic_cell_side_angstrom": 11.646, "positions_angstrom": {"B": [[2.31, 11.19, 10.54], [1.43, 3.89, 11.54], [11.22, 10.44, 3.16], [3.48, 7.02, 4.05], [11.51, 0.9, 10.99], [7.91, 10.45, 7.9], [0.71, 5.14, 10.6], [10.12, 2.98, 4.49], [8.51, 10.76, 0.8], [3.17, 8.89, 9.6], [10.65, 11.32, 4.53], [3.74, 5.84, 5.22], [0.21, 0.37, 3.4], [6.0, 10.88, 10.02], [0.65, 6.44, 9.49], [8.89, 11.4, 4.64], [1.76, 5.34, 9.01], [5.94, 4.47, 6.13], [9.73, 9.99, 3.92], [11.35, 7.78, 9.64]], "C": [[7.5, 10.92, 9.33], [7.43, 4.03, 5.92], [2.01, 9.94, 9.71], [1.45, 0.68, 11.09], [5.15, 5.78, 5.94], [0.56, 1.43, 2.25]], "H": [[11.05, 3.24, 3.78], [11.03, 0.95, 4.24], [3.45, 11.17, 10.98], [1.87, 10.79, 1.6], [5.79, 6.63, 5.68], [11.47, 8.51, 8.67], [5.98, 10.29, 11.08], [5.24, 3.57, 6.54], [11.14, 11.11, 5.62], [0.63, 3.42, 0.69], [8.44, 1.48, 10.85], [0.91, 2.37, 2.68], [11.51, 7.75, 2.97], [10.54, 2.44, 5.52]], "Si": [[3.9, 2.25, 9.02], [6.68, 6.13, 2.95], [2.59, 7.3, 8.4], [0.63, 9.27, 10.8], [5.12, 11.33, 3.02], [8.62, 0.97, 1.54], [1.78, 2.33, 10.32], [0.63, 5.75, 3.92], [3.87, 8.45, 11.52], [0.93, 4.49, 7.37], [3.53, 10.78, 4.67], [8.74, 10.28, 10.57], [4.01, 3.08, 2.63], [7.29, 9.45, 1.63], [7.57, 3.02, 1.13], [2.93, 4.48, 1.11], [4.21, 1.12, 1.43], [10.29, 5.61, 2.58], [0.81, 8.93, 3.0], [2.16, 4.55, 5.39], [3.62, 4.6, 9.15], [1.46, 0.51, 6.99], [6.35, 0.98, 6.6], [0.2, 6.87, 11.53], [8.62, 0.07, 6.58], [9.46, 8.05, 10.26], [10.51, 5.41, 6.91], [9.88, 9.71, 1.77], [4.68, 4.83, 11.21], [10.84, 10.98, 9.98], [6.18, 3.81, 2.9], [9.5, 8.35, 5.04], [11.41, 7.19, 5.72], [5.18, 7.84, 3.53], [3.64, 1.32, 6.85], [4.97, 9.4, 1.76], [5.87, 7.58, 8.96], [6.22, 9.11, 5.3], [1.39, 8.48, 6.75], [4.86, 9.71, 8.83], [1.82, 8.16, 1.04], [9.75, 3.9, 1.04], [5.61, 6.92, 11.17], [6.17, 3.05, 10.94], [1.93, 0.6, 1.26], [6.91, 2.56, 4.82], [4.89, 10.7, 6.64], [9.09, 5.25, 8.73], [8.81, 1.6, 3.83], [8.67, 6.44, 4.02], [9.63, 1.88, 7.7], [0.65, 2.34, 8.09], [10.38, 4.5, 10.5], [2.42, 6.29, 2.5], [10.79, 1.75, 1.08], [8.08, 1.05, 9.45], [8.0, 8.73, 6.84], [1.71, 0.58, 4.71], [2.5, 8.68, 4.66], [9.11, 4.56, 5.23], [3.03, 2.48, 4.76], [10.66, 2.26, 9.8], [0.84, 10.3, 8.24], [8.06, 7.25, 8.61], [4.55, 6.14, 7.72], [9.79, 7.43, 1.0], [7.3, 10.5, 3.8], [8.03, 3.58, 7.61], [5.06, 0.99, 10.82], [6.37, 2.38, 8.6], [7.43, 7.16, 0.99]]}}, "density": {"method": "It's an input.", "g_per_cm3": 2.41}, "pressure": {"method": "The static pressure at that density, in r²SCAN+rVV10 by our DFT code.", "known_error": "It was within 1.5 GPa of VASP's in 19 films. It depends on the quench, and isn't a prediction of a deposited film's stress.", "gpa": 3.5}, "thermal_conductivity": {"method": "Calculated by the harmonic theory of Allen and Feldman, in r²SCAN+rVV10 without spin, by our plane-wave PAW DFT code. That relaxed the cell's atoms again at its volume, to 0.003 eV/Å, and found its force constants by perturbation theory, at 500 eV and the k-point (¼, ¼, ¼). They were interpolated to 4×4×4 wavevectors. The long-ranged forces of the Born charges are left out in this cell, where the filled and empty levels at that k-point, which may be a defect's, lie within 0.5 eV, and the levels there are smeared by 0.05 eV. A mode's diffusivity sums its couplings to the others by the heat flux, and we gave that sum's delta function a Gaussian's standard deviation of 1.2 meV, which is four spacings of the lower half of the modes. The modes have Bose–Einstein statistics, and the structure is frozen at every temperature. Anharmonicity, the long free paths of sound waves, any electrons' heat and a film's interfaces are left out.", "known_error": "It failed its check, and can read far too low. For 17 films of silicon nitride, silicon and carbon at room temperature, it gave a median 0.7 of the measured value, and 0.4 to 1.0 for eight in ten. It told them apart no better than one constant does. Hydrogenated silicon came out at a third of the measured value, and a bulk diamond-like carbon at under a tenth. Three carbon films read 0.8 to 1.5 at room temperature, and 0.4 to 0.9 at 100 K.", "cautions": ["Some of these results are doubtful; see the notes after them."], "at_300_k_w_per_m_k": 0.748, "along_x_y_and_z_at_300_k_w_per_m_k": [0.731, 0.713, 0.8], "by_temperature_w_per_m_k": {"100 K": 0.432, "150 K": 0.577, "200 K": 0.663, "250 K": 0.715, "300 K": 0.748, "400 K": 0.786, "500 K": 0.805, "600 K": 0.816}, "notes_on_the_results": {"cautions": ["In this cell, halving or doubling the Gaussian changes the value at 100 K by 14%."]}}, "notes_on_the_results": {"remarks": ["The cells together hold free molecules, which a real film might lose: 1 CH4."]}, "run_times": ["r²SCAN+rVV10 relaxation, perturbation theory and Allen–Feldman sums in our DFT code (111 atoms): 641 s on 16 vCPUs (AMD EPYC)."]}